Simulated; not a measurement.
{"formula": "InAsO3", "space_group": "R3m", "property": "lattice thermal conductivity", "of": {"temperature_K": 600}, "method": {"name": "the phonons' Boltzmann equation with three-phonon, four-phonon and isotope scattering, and wave-like tunnelling between branches, on forces from r²SCAN", "program": "The DFT code, phono3py 4.13 and FourPhonon 1.3, with our own scripts for the force constants", "known_error": "In our test of r²SCAN near 300 K on 7 crystals with such strongly damped phonons, it was typically a factor of 1.4 from the measured value, and mostly too low."}, "notes": ["The crystal is taken as perfectly ordered, and any mixing of its elements on one kind of site, as in a solid solution, would usually lower the conductivity, and greatly if their masses differ widely.", "The conductivity is a mean over directions, for the perfect lattice as it is at 0 K, whether or not that survives to this temperature.", "The force constants were fitted to the forces in 166 randomly displaced supercells, with Born charges found by perturbation theory with r²SCAN.", "The strongest bonds set the cubic forces' share, which says little of a loosely held atom.", "The carriers' medians are weighted by the heat that each mode carries, and that of the free path needn't be the product of the other two. These medians follow whichever modes still carry the heat, so more scattering can raise them.", "Branches are counted from the lowest at each wavevector.", "The phonons' mesh has 2,541 wavevectors, and a listed mode's share of the heat is that of all its equivalent wavevectors together. The modes nearest Γ also stand for the longer waves that the mesh misses, so their shares, and those of the lowest frequencies, depend on the mesh. The four-phonon rates are sampled at random, so the lifetime and share of a mode that is scattered mostly that way can be far off.", "Tunnelling between branches is in the conductivity, and is left out of the shares of the heat and of the medians.", "Wavevectors q are in the reciprocal axes of the conventional cell.", "The remaining notes are on the crystal's structure and ground state.", "The gap in r²SCAN is typically 20 to 30% too narrow, by our tests."], "caution": "Some of these results are doubtful; see the notes after them.", "structure": {"cell": {"a": 5.813, "c": 7.986}, "sites": [["In", "3a", 0, 0, 0], ["As", "3a", 0, 0, 0.3554], ["O", "9b", 0.1885, 0.8115, 0.8898]], "relaxed_in": "r²SCAN", "starting_structure": "a calculated one from the Alexandria database"}, "values": {"conductivity_W_per_m_K": 3.2, "conductivity_by_axis_W_per_m_K": {"a": 3.3, "b": 3.3, "c": 2.8}, "isotopically_pure_conductivity_W_per_m_K": 3.2, "conductivity_in_100_nm_grains_W_per_m_K": 2.3, "conductivity_by_axis_within_one_100_nm_grain_W_per_m_K": {"a": 2.6, "b": 2.6, "c": 1.7}, "frequency_below_which_heat_is_carried_in_100_nm_grains_cm-1": {"50%": 61, "90%": 128}, "percent_of_heat_by_the_lowest_three_branches_in_100_nm_grains": 90, "lattice_thermal_diffusivity_mm2_per_s": 1.3, "isochoric_heat_capacity_MJ_per_m3_K": 2.47, "heat_carriers": {"median_free_path_nm": 23, "median_speed_km_per_s": 2.4, "median_lifetime_ps": 8.8, "percent_of_heat_capacity_that_carries_half_the_heat": 0.83}, "frequency_below_which_heat_is_carried_cm-1": {"50%": 42, "90%": 109}, "percent_of_heat_by_frequency_cm-1": {"0 to 50": 55, "50 to 100": 33, "100 to 150": 7, "150 to 200": 0, "200 to 250": 0, "250 to 300": 0, "300 to 350": 0, "over 350": 5}, "percent_of_heat_by_branch": {"1": 22, "2": 39, "3": 32, "4": 1, "5": 0, "6": 0, "7 to 15": 5}, "modes_that_carry_the_most_heat": [{"branch": 2, "at": "q = (1/11, 0, 1/7)", "equivalent_wavevectors": 6, "frequency_cm-1": 23, "speed_km_per_s": 2.9, "lifetime_ps": 120, "percent_of_heat": 7.0}, {"branch": 3, "at": "q = (1/11, 0, 0)", "equivalent_wavevectors": 6, "frequency_cm-1": 33, "speed_km_per_s": 5.5, "lifetime_ps": 26, "percent_of_heat": 6.0}, {"branch": 2, "at": "q = (0, 1/11, 1/7)", "equivalent_wavevectors": 6, "frequency_cm-1": 21, "speed_km_per_s": 2.6, "lifetime_ps": 76, "percent_of_heat": 3.6}, {"branch": 3, "at": "q = (0, 0, 1/7)", "equivalent_wavevectors": 2, "frequency_cm-1": 27, "speed_km_per_s": 4.4, "lifetime_ps": 57, "percent_of_heat": 3.1}, {"branch": 3, "at": "q = (0, 1/11, 1/7)", "equivalent_wavevectors": 6, "frequency_cm-1": 40, "speed_km_per_s": 4.8, "lifetime_ps": 16, "percent_of_heat": 2.5}, {"branch": 1, "at": "q = (1/11, 0, 1/7)", "equivalent_wavevectors": 6, "frequency_cm-1": 17, "speed_km_per_s": 2.0, "lifetime_ps": 79, "percent_of_heat": 2.3}, {"branch": 2, "at": "q = (1/11, 0, 0)", "equivalent_wavevectors": 6, "frequency_cm-1": 14, "speed_km_per_s": 2.2, "lifetime_ps": 55, "percent_of_heat": 2.1}, {"branch": 3, "at": "q = (1/11, 0, 1/7)", "equivalent_wavevectors": 6, "frequency_cm-1": 42, "speed_km_per_s": 5.3, "lifetime_ps": 11, "percent_of_heat": 2.1}], "heat_capacity_weighted_anharmonic_linewidth_percent_of_frequency": 7.8, "cubic_forces_at_classical_thermal_displacements_percent_of_harmonic": 21, "four_phonon_percent_of_heat_carrying_phonons_scattering": 23, "tunnelling_percent_of_conductivity": 8}, "ground_state": {"method": "r²SCAN", "program": "dft", "energy_above_hull_meV_per_atom": 39, "magnetic_order": "none"}, "notes_on_the_results": {"notes": ["The conductivity would be 32% higher without four-phonon scattering, and 1% lower in the relaxation-time approximation.", "Our own correction for the longest sound waves, which phono3py's mesh samples poorly, gives 12% of the conductivity.", "The grains' walls are taken to scatter every phonon. The conductivity in grains includes 0.27 W/(m K) of tunnelling, which was calculated again with the walls' scattering added to the modes' widths. The values by axis within one grain include tunnelling.", "Tunnelling isn't calculated again for the mean values without four-phonon scattering and with one isotope of each element, but is held at 0.27 W/(m K).", "By the fitted force constants, the lowest optical mode at Γ is 142 cm⁻¹, moving the atoms mostly perpendicular to c, with 100% of its kinetic energy on O; and the lowest mode of the waves that double the cell, at q = (1/2, 0, 1/2), is 52 cm⁻¹, moving the atoms mostly perpendicular to c, with 49% of its kinetic energy on In, 32% on As and 19% on O. A mode can be low because its atoms are heavy, so these shares needn't show which atom is held most loosely.", "At 600 K its phonons are strongly damped. Heat then also shifts their frequencies, which is left out, and can change the value by a third or more.", "A separate calculation of its harmonic spectrum, by frozen waves, found no imaginary mode at its own wavevectors."]}, "run_times": {"this_property": ["Drawing of randomly displaced supercells: 1 s on 4 vCPUs (AMD EPYC).", "r²SCAN single point, 170 runs: from 7 s (20 atoms, 2×2×2 k-mesh) to 20 s (30 atoms, 18 k-points) on 4 vCPUs (AMD EPYC), summing to 31 min.", "r²SCAN DFPT permittivity and Born charges with their ground state (5 atoms, 112 k-points, further k-points of its own for the field's response): 11 s on 4 vCPUs (AMD EPYC).", "phono3py and FourPhonon, phonon Boltzmann transport with three-phonon scattering and randomly sampled four-phonon processes, after a fit of force constants to given forces (5 atoms, 2,541 three-phonon q-points): 2.7 min on 16 vCPUs (AMD EPYC).", "Together these used 2.8 vCPU-hours."]}}